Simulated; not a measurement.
{"material": "amorphous Ni₅₀B₂₈W₂₂", "nominal_atomic_percent": {"B": 28.0, "Ni": 50.0, "W": 22.0}, "how_its_cells_were_made": "The learned potential PET-MAD-S 1.6 cooled 6 melts of about 100 atoms (starting temperature 3600 to 4200 K) at 98 to 120 K/ps, with its pressure corrected to DFT's, to 45% of their starting temperature, and then to 300 K in a few ps. VASP, in r²SCAN at one k-point, without spin, then relaxed each glass's atoms and volume at 0 K. So fast a quench leaves more disorder than a real glass has, and the composition may really crystallise or unmix.", "cell": "Number 5 of 6. One cell's values scatter about the glass's.", "atoms_in_the_cell": {"B": 28, "Ni": 50, "W": 22}, "structure": {"method": "A learned potential's quench, relaxed in r²SCAN by VASP.", "cubic_cell_side_angstrom": 10.133, "positions_angstrom": {"B": [[0.24, 8.59, 2.23], [3.25, 2.07, 2.84], [9.2, 4.8, 4.85], [6.36, 6.07, 5.43], [7.4, 7.24, 8.31], [3.33, 4.84, 4.46], [8.59, 2.76, 0.49], [9.46, 2.91, 8.98], [5.83, 2.29, 5.27], [5.48, 2.59, 8.99], [7.43, 9.68, 0.34], [0.61, 6.25, 10.07], [1.06, 3.77, 2.91], [9.28, 1.33, 3.28], [3.54, 7.45, 2.67], [0.69, 9.73, 7.33], [6.95, 9.38, 6.18], [4.95, 9.62, 8.21], [9.72, 0.07, 8.69], [3.44, 6.68, 7.34], [5.27, 9.67, 3.5], [2.22, 9.08, 5.02], [1.43, 2.77, 6.07], [2.44, 1.43, 9.72], [5.95, 4.81, 2.38], [8.62, 2.45, 7.44], [0.79, 5.1, 8.8], [5.41, 8.0, 2.61]], "Ni": [[4.02, 3.96, 2.68], [0.53, 8.43, 5.94], [4.84, 6.18, 3.63], [5.05, 3.47, 7.15], [9.3, 8.32, 8.08], [0.16, 9.88, 3.87], [0.41, 1.61, 7.59], [9.62, 6.78, 1.42], [8.98, 5.99, 8.84], [1.2, 4.34, 4.76], [4.51, 5.55, 5.99], [1.9, 8.3, 3.29], [5.58, 4.07, 4.4], [3.96, 9.22, 1.88], [4.0, 8.27, 4.56], [6.53, 6.04, 9.77], [1.33, 3.23, 8.96], [7.66, 4.59, 1.27], [7.98, 7.78, 0.03], [4.13, 1.61, 1.07], [3.17, 0.32, 3.8], [9.96, 2.6, 1.97], [4.51, 5.42, 8.58], [9.69, 9.33, 0.48], [3.62, 9.88, 9.78], [1.45, 9.67, 9.12], [9.56, 4.79, 2.85], [7.02, 9.21, 8.34], [8.37, 0.92, 1.6], [9.93, 4.41, 0.35], [5.26, 4.07, 0.42], [6.62, 5.61, 7.46], [2.46, 5.32, 9.96], [6.4, 8.0, 4.47], [3.74, 7.57, 9.17], [8.77, 0.24, 6.73], [6.6, 2.36, 0.98], [3.91, 1.27, 7.79], [6.83, 6.74, 1.93], [0.31, 1.46, 10.08], [3.59, 3.15, 9.18], [8.17, 1.11, 9.27], [7.49, 5.56, 3.89], [8.57, 8.68, 5.07], [1.36, 1.99, 3.75], [5.78, 0.69, 9.61], [5.23, 1.79, 3.34], [1.85, 0.73, 5.89], [5.66, 8.43, 0.3], [6.13, 0.14, 1.83]], "W": [[7.6, 2.99, 3.22], [2.19, 3.17, 1.15], [9.47, 2.24, 5.28], [7.42, 3.77, 5.98], [7.38, 3.72, 8.9], [3.5, 2.68, 5.17], [1.91, 7.84, 0.76], [1.71, 0.39, 1.66], [3.02, 8.94, 7.1], [7.34, 0.53, 4.28], [1.33, 7.08, 8.06], [4.44, 6.26, 1.06], [9.95, 4.31, 6.99], [5.45, 7.77, 6.91], [2.08, 5.73, 2.56], [2.52, 4.49, 7.19], [4.91, 0.21, 5.65], [6.57, 1.42, 7.24], [2.18, 6.65, 5.38], [8.59, 6.55, 6.27], [8.11, 8.69, 2.52], [9.94, 6.91, 3.94]]}}, "density": {"method": "The volume that VASP's r²SCAN gave after the learned potential's quench.", "known_error": "Against 31 measured amorphous metals it was 3% high on average, and its root-mean-square error in a change was 9%.", "g_per_cm3": 11.6}, "resistivity": {"method": "Calculated by the Kubo–Greenwood formula, in r²SCAN without spin, by our plane-wave PAW DFT code, at 500 eV on a shifted 3×3×3 mesh. The formula's delta function is broadened to a half-width of 0.1 eV at 1/e of its height. The conductivity is averaged over the axes. The structure is VASP's relaxed one, with no thermal motion, so the temperature enters only by the Fermi function. Spin–orbit coupling, localisation beyond the cell, and a real sample's impurities, voids and surfaces are left out.", "known_error": "It narrowly missed our bar on 93 measured amorphous metals with under 40% of Mn, Fe and Co. It was about 10% low on average, and the root-mean-square error of the logarithm was 26% (32% among films), against 53% for one constant. By a split made afterwards, the 71 that are based on transition metals give 21% against 28%, with 83% of clearly different pairs in the right order, where our bar is 85%. All ten that measure over 300 µΩ cm came out at 0.4 to 0.7 of that. Only one of the 93 held nitrogen, and none was a boride or phosphide of an early transition metal.", "at_300_k_microohm_cm": 155.0, "at_other_broadenings_microohm_cm": {"0.05 eV": 159.0, "0.2 eV": 160.0, "0.4 eV": 154.0}, "notes_on_the_results": {"cautions": ["Among the checked alloys that were calculated at 100 to 200 µΩ cm, one constant did as well as this method (22%), so a small difference from another such alloy may not be real."]}}, "density_of_states": {"method": "Our sums over the same levels, in r²SCAN without spin, by our plane-wave PAW DFT code, each broadened by exp(−x²/s²) with s = 0.15 eV, and counting both spins.", "known_error": "It wasn't checked against measurements. A measured Sommerfeld coefficient is larger than the bare one, by the electrons' coupling to vibrations and spins.", "at_the_fermi_level_per_ev_and_atom": 0.61}, "run_times": ["r²SCAN ground state and Kubo–Greenwood sums in our DFT code (100 atoms): 150 s on 16 vCPUs (AMD EPYC)."]}